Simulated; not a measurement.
{"material": "amorphous TeO₂", "defect": "Al in place of Te", "method": "These results are calculated by density functional theory, in the hybrid HSE06 unless a key names another functional. The film is modelled by 6 periodic cells, with no surface, which were chosen from 8 for a low energy and a wide gap. First the learned potential PET-MAD-S 1.6 quenched them from the melt at about 50 K/ps, with springs to keep hot anions from pairing. r²SCAN then aged each by keeping whichever of over 100 local disturbances lowered it, and r²SCAN+rVV10 relaxed it to zero stress. Plain r²SCAN then relaxed its atoms once more. Each site is a random Te atom of a cell. The film only relaxes about the defect, and isn't melted or annealed with it, so an impurity that was there during growth may be bonded otherwise. Our plane-wave PAW DFT code relaxed each charge at fixed volume and spin, first in r²SCAN (500 eV) from distorted starts and from the neighbouring charges' structures, and then in HSE06 (450 eV) from the best of those, at Γ. Spin–orbit coupling and zero-point motion are left out. Charged cells have Kumagai and Oba's correction, and vertical levels that of Gake et al., both in our own code, with the film's dielectric constants from perturbation theory in r²SCAN, at Γ in one to three of its cells.", "known_error": "In our tests, mostly on vacancies, H and main-group guests in oxides and nitrides, a site's thermodynamic level in HSE06 moved by 0.05 eV in VASP at the same structures (root mean square), by 0.2 in a cell four times as large, and by 0.2 with 60% more starts, which moved a mean of six sites by 0.1. Most hardly moved, and a few by 1 eV or more. Those starts moved HSE06's vertical levels by 0.4 eV, and formation energies in both HSE06 and r²SCAN by 0.2, apart from two sites in Si₃N₄. Where we compared them, HSE06's gaps of such cells lay from about 1.5 eV under measured ones (SiO₂ and AlN) to about 1 over (Nb₂O₅), so whether a level near an edge is in a real film's gap isn't settled.", "check_against_measurements": "In HSE06, eleven vertical levels in amorphous oxides were 0.9 eV from measured absorption, photoemission and detrapping energies (root mean square), which misses our bar of 0.6, though an absorption also has the attraction that these leave out. The error in a change was 1.2 eV, against 2.1 for predicting none. HSE06's thermodynamic levels in two silicate glasses failed against redox potentials in melts: under 80% of pairs were in order, and changes were worse than predicting none. A melt compensates each charge and these cells don't, and the errors follow the defect's charge, by about 1 eV for each unit.", "definitions": "A level is the Fermi level at which two relaxed charges are equal in energy, whatever barrier lies between them. A vertical level keeps the atoms of its first charge, and has no attraction between electron and hole. Each method's edges are its own highest filled and lowest empty levels of the same cell with nothing added. They can be tail states, and they and the film's own traps can lie on the miscoordinated atoms that a fast quench leaves. U is the level at which a charge gains an electron less that at which it loses one. It is given only at sites where every carrier is on or beside the defect, and the spin on the Al changes in both steps with no bond between anions made or broken, so its mean needn't be the difference of the mean levels. A carrier counts as spread if under about half of it lies in a sphere of 15 atoms' volume. So small a cell can't hold a shallow, hydrogen-like state. A state with no unpaired electron is spin-restricted. Each method has its own state of each charge, which is the lowest that it found, except that one with a spread carrier has to be 0.7 eV lower to count, and one with a carrier trapped elsewhere 0.5 eV. Charges that weren't tried can be lower, as the film itself can trap further carriers. A bond is any contact within 0.45 Å of the covalent radii's sum that no third atom bridges at over 80°. Formation energies have the Fermi level at the method's own valence edge, and exchange atoms with fcc Al and trigonal Te. They leave out what the glass itself gained, where undoing the defect shows a gain. If the Al held all the change, its formal valence would be the charge plus 4. An atom's spin or share is that in its Voronoi cell.", "charges_tried": ["0", "−1"], "site": "1 of 6", "place_angstrom": [12.37, 4.76, 7.45], "bonds_of_the_Te_that_was_there_in_r2scan": "O at 1.88, O at 1.94, O at 2.10, O at 2.15 Å", "the_host_cells_atoms_by_number_of_bonds_in_r2scan": {"O": {"1": 5, "2": 60, "3": 3}, "Te": {"3": 7, "4": 22, "5": 5}}, "structure_before_relaxing_made_from_the_r2scan_host": {"lattice_angstrom": [[11.894, 0.206, -0.217], [0.2, 11.79, -0.19], [-0.205, -0.193, 11.288]], "positions_angstrom": {"O1": [2.21, 4.46, 8.85], "O2": [6.53, 3.97, 1.9], "O3": [2.12, 2.69, 11.15], "O4": [11.1, 4.99, 8.81], "O5": [1.44, 1.17, 5.72], "O6": [6.13, 6.05, 4.78], "O7": [7.76, 10.68, 8.8], "O8": [3.47, 2.15, 4.01], "O9": [0.58, 11.64, 7.72], "O10": [4.04, 11.65, 2.13], "O11": [8.65, 6.11, 3.17], "O12": [6.96, 3.27, 10.67], "O13": [4.02, 6.39, 2.99], "O14": [11.91, 0.46, 3.12], "O15": [9.44, 11.64, 6.74], "O16": [11.29, 5.14, 3.7], "O17": [0.77, 2.65, 7.85], "O18": [10.37, 1.85, 8.34], "O19": [0.16, 1.11, 0.31], "O20": [1.53, 3.84, 5.08], "O21": [10.09, 8.66, 6.51], "O22": [5.46, 8.02, -0.39], "O23": [8.98, 9.39, 4.26], "O24": [7.73, 1.47, 8.66], "O25": [0.63, 7.56, 5.93], "O26": [10.71, 2.7, 3.74], "O27": [9.39, 2.39, 10.83], "O28": [6.33, 3.64, 8.11], "O29": [0.35, 8.3, 0.06], "O30": [11.64, 10.17, 4.73], "O31": [12.02, 7.44, 8.4], "O32": [8.0, 5.2, 6.69], "O33": [4.45, 2.4, 1.49], "O34": [3.13, 10.97, 8.52], "O35": [6.31, 9.31, 4.56], "O36": [0.74, 5.66, 11.02], "O37": [1.7, 5.24, 2.71], "O38": [11.4, 3.94, 1.26], "O39": [2.45, 9.65, 5.96], "O40": [6.12, 10.71, 0.48], "O41": [1.03, 10.29, 10.0], "O42": [5.08, 10.09, 6.92], "O43": [4.25, 8.02, 4.93], "O44": [8.81, 5.07, 0.49], "O45": [7.54, 7.85, 6.52], "O46": [4.6, 9.09, 2.47], "O47": [10.01, 6.34, 5.62], "O48": [10.79, 3.91, 6.27], "O49": [5.95, 3.59, 5.44], "O50": [4.11, 0.69, 6.38], "O51": [7.52, 6.53, 9.45], "O52": [8.77, 10.65, 0.3], "O53": [3.41, 1.8, 8.74], "O54": [6.19, 1.81, 3.61], "O55": [4.81, 6.1, 9.04], "O56": [1.64, 10.48, 1.33], "O57": [2.61, 7.63, 10.27], "O58": [3.59, 5.32, 0.14], "O59": [3.02, 0.16, 11.17], "O60": [1.59, 7.94, 3.24], "O61": [7.55, 11.6, 4.53], "O62": [8.55, 2.24, 5.02], "O63": [9.66, 8.86, 9.7], "O64": [9.25, 0.77, 2.26], "O65": [7.17, 1.32, 0.73], "O66": [2.77, 7.43, 7.61], "O67": [7.71, 7.5, 0.85], "O68": [11.44, 9.77, 2.12], "Te69": [6.1, 5.13, 6.54], "Te70": [9.26, 6.58, 1.53], "Te71": [10.16, 0.87, 3.9], "Te72": [7.91, 9.32, 10.11], "Te73": [1.35, 8.66, 7.29], "Te74": [10.76, 8.46, 4.71], "Te75": [4.12, 7.83, 9.1], "Te76": [2.84, 1.34, 1.45], "Te77": [7.64, 11.56, 1.57], "Te78": [4.21, 9.98, 5.25], "Te79": [1.49, 0.18, 9.62], "Te80": [2.44, 6.72, 0.54], "Te81": [5.63, 7.49, 3.6], "Te82": [6.3, 6.21, 10.78], "Te83": [2.8, 2.44, 5.76], "Te84": [0.64, 3.61, 3.24], "Te85": [5.13, 3.34, 3.06], "Te86": [1.01, 10.26, 3.34], "Te87": [6.88, 1.57, 5.43], "Te88": [11.19, 6.9, 9.94], "Te89": [11.53, 1.53, 6.77], "Te90": [3.37, 3.54, 10.01], "Te91": [9.76, 4.54, 4.77], "Te92": [4.47, 0.24, 8.17], "Te93": [7.79, 9.93, 5.64], "Te94": [7.96, 3.34, 9.02], "Te95": [9.04, 7.0, 7.18], "Te96": [11.92, 10.37, 0.14], "Te97": [2.41, 6.52, 4.06], "Te98": [9.42, 11.98, 8.54], "Te99": [8.15, 3.11, 1.05], "Te100": [4.36, 10.14, 0.96], "Te101": [11.28, 2.83, 10.88], "Al102": [12.37, 4.76, 7.45]}}, "gap_in_hse06_ev": 4.0, "gap_in_r2scan_ev": 3.18, "levels": [{"charges": "0/−1", "above_valence_edge_in_hse06_ev": 0.89, "below_conduction_edge_in_hse06_ev": 3.11, "above_valence_edge_in_r2scan_ev": 0.49, "notes_on_hse06": ["Here a carrier lies mainly on the film's atoms beyond the defect's first neighbours at charge 0, in a trap that the film has anyway or that the defect made."]}], "states_in_hse06": [{"charge": "0", "unpaired_electrons": 1, "carriers": "some trapped elsewhere in the film", "lowest_of_the_charges_tried_at_fermi_levels": "below 0.89 eV", "formation_energy_in_r2scan_ev": -3.37, "bonds_of_the_added_Al": "O at 1.75, O at 1.82, O at 1.87, O at 1.90, O at 1.91 Å", "atoms_with_most_spin": [{"atom": "Te71", "spin": 0.31, "from_the_added_atom_angstrom": 5.3, "bonds": "O at 1.84, O at 1.95, O at 1.96, O at 1.96, O at 2.15 Å"}, {"atom": "O64", "spin": 0.22, "from_the_added_atom_angstrom": 6.8, "bonds": "Te at 1.96, Te at 2.02 Å"}, {"atom": "O9", "spin": 0.16, "from_the_added_atom_angstrom": 3.5, "bonds": "Te at 1.87, Te at 1.96 Å"}, {"atom": "O62", "spin": 0.11, "from_the_added_atom_angstrom": 5.0, "bonds": "Te at 1.85, Te at 2.15 Å"}], "other_minima": [{"uncorrected_energy_over_this_in_hse06_ev": 0.14, "unpaired_electrons": 1}, {"uncorrected_energy_over_this_in_hse06_ev": 0.33, "unpaired_electrons": 1}], "unpaired_electrons_tried_in_either_method": [1], "starts": {"HSE06": 5, "r²SCAN": 12}, "largest_force_ev_per_angstrom": 0.037, "relaxed_positions_of_atoms_that_moved_over_0.15_angstrom": {"O1": [1.71, 4.03, 8.18], "O2": [6.34, 3.96, 1.74], "O3": [1.55, 2.65, 10.51], "O4": [11.3, 4.65, 9.36], "O5": [1.55, 0.41, 5.36], "O6": [6.57, 6.4, 4.9], "O7": [8.01, 10.95, 8.77], "O8": [3.47, 1.68, 4.01], "O9": [-0.86, 12.98, 5.4], "O10": [4.14, 11.36, 2.12], "O11": [9.0, 5.95, 3.25], "O12": [6.95, 3.34, 10.52], "O13": [4.13, 6.26, 3.59], "O14": [11.75, 0.34, 2.92], "O15": [10.24, 11.81, 7.25], "O16": [11.52, 5.25, 4.15], "O17": [0.78, 1.88, 7.24], "O18": [11.11, 2.29, 8.96], "O19": [0.22, 0.96, 0.03], "O20": [1.24, 3.14, 4.69], "O21": [10.27, 8.85, 6.71], "O22": [5.77, 7.76, -1.2], "O23": [8.92, 9.22, 4.5], "O24": [8.07, 1.73, 8.36], "O26": [10.56, 2.82, 3.0], "O28": [6.37, 3.56, 7.87], "O29": [0.59, 8.21, -0.04], "O31": [11.73, 7.2, 8.43], "O32": [8.09, 5.06, 6.69], "O33": [4.13, 2.36, 1.59], "O34": [3.51, 11.18, 9.05], "O35": [6.29, 9.4, 4.8], "O36": [1.41, 5.64, 10.8], "O37": [1.87, 5.26, 2.98], "O38": [11.25, 5.29, 1.51], "O39": [2.47, 9.66, 6.69], "O40": [6.08, 10.64, 0.27], "O42": [5.24, 10.22, 7.19], "O43": [4.24, 8.1, 5.31], "O44": [8.7, 5.24, 0.56], "O45": [7.7, 8.18, 6.98], "O46": [4.42, 8.64, 1.54], "O47": [9.9, 6.65, 5.72], "O48": [10.84, 4.28, 6.68], "O49": [6.11, 3.71, 5.13], "O50": [3.86, 0.5, 6.64], "O51": [7.37, 5.73, 9.31], "O52": [8.69, 10.51, 0.11], "O53": [3.64, 2.09, 8.79], "O54": [6.11, 1.78, 3.41], "O55": [4.29, 5.5, 8.72], "O57": [3.0, 7.77, 10.22], "O58": [4.2, 5.75, 0.47], "O59": [2.74, 0.42, 11.48], "O60": [1.81, 7.97, 3.49], "O61": [7.7, 11.63, 4.48], "O62": [8.53, 2.29, 4.5], "O63": [9.34, 8.65, 9.3], "O64": [9.15, 0.72, 1.91], "O65": [7.11, 1.27, 0.48], "O66": [2.37, 7.03, 7.73], "O67": [7.98, 7.87, 0.05], "O68": [11.49, 9.53, 2.1], "Te69": [6.24, 5.06, 6.45], "Te70": [9.73, 6.41, 1.65], "Te71": [10.1, 1.14, 3.58], "Te72": [7.69, 9.3, 9.94], "Te73": [1.1, 8.36, 7.65], "Te75": [4.15, 7.31, 8.71], "Te76": [2.81, 1.11, 2.14], "Te77": [7.62, 11.54, 1.35], "Te78": [4.04, 10.09, 5.74], "Te79": [1.52, 0.32, 10.03], "Te80": [2.92, 6.99, 0.61], "Te81": [5.55, 7.6, 3.95], "Te82": [6.59, 6.22, 10.96], "Te83": [2.46, 2.06, 5.65], "Te84": [0.44, 3.92, 3.06], "Te87": [6.94, 1.6, 5.14], "Te88": [11.55, 6.4, 10.13], "Te89": [11.94, 0.39, 6.5], "Te90": [2.89, 3.69, 9.57], "Te91": [9.87, 4.81, 5.17], "Te92": [4.61, 0.38, 8.37], "Te93": [7.76, 9.99, 5.77], "Te94": [7.94, 3.73, 8.88], "Te95": [9.29, 7.41, 7.6], "Te96": [12.01, 10.16, 0.11], "Te97": [2.38, 6.49, 4.38], "Te98": [9.43, 12.22, 8.87], "Te99": [8.1, 3.06, 0.84], "Te100": [4.26, 10.17, 0.53], "Al102": [11.91, 3.59, 7.88]}}, {"charge": "−1", "unpaired_electrons": 0, "lowest_of_the_charges_tried_at_fermi_levels": "above 0.89 eV", "formation_energy_in_r2scan_ev": -2.87, "correction_included_in_hse06_ev": 0.2, "bonds_of_the_added_Al": "O at 1.76, O at 1.83, O at 1.88, O at 1.90, O at 1.91 Å", "other_minima": [{"uncorrected_energy_over_this_in_hse06_ev": 0.15, "unpaired_electrons": 0}], "unpaired_electrons_tried_in_either_method": [0], "starts": {"HSE06": 2, "r²SCAN": 11}, "largest_force_ev_per_angstrom": 0.009, "relaxed_positions_of_atoms_that_moved_over_0.15_angstrom": {"O1": [1.75, 4.07, 8.21], "O2": [6.36, 3.95, 1.7], "O3": [1.52, 2.61, 10.48], "O4": [11.33, 4.62, 9.34], "O5": [1.59, 0.39, 5.39], "O6": [6.56, 6.42, 4.88], "O7": [7.95, 10.91, 8.73], "O8": [3.51, 1.61, 4.04], "O9": [-0.72, 13.1, 5.41], "O10": [4.16, 11.34, 2.13], "O11": [9.0, 5.99, 3.21], "O12": [6.98, 3.32, 10.49], "O13": [4.07, 6.21, 3.69], "O14": [11.77, 0.4, 2.93], "O15": [10.11, 11.78, 7.09], "O16": [11.53, 5.22, 4.12], "O17": [0.91, 1.92, 7.24], "O18": [11.12, 2.27, 8.87], "O19": [0.21, 0.9, -0.04], "O20": [1.31, 3.12, 4.66], "O21": [10.26, 8.86, 6.74], "O22": [5.81, 7.66, -1.18], "O23": [8.95, 9.37, 4.5], "O24": [8.01, 1.69, 8.34], "O25": [0.57, 7.71, 6.02], "O26": [10.47, 2.8, 3.11], "O28": [6.4, 3.59, 7.83], "O29": [0.58, 8.19, -0.02], "O30": [11.56, 10.35, 4.79], "O31": [11.81, 7.15, 8.43], "O32": [8.12, 5.11, 6.67], "O33": [4.14, 2.34, 1.61], "O34": [3.63, 11.19, 9.11], "O35": [6.3, 9.37, 4.72], "O36": [1.43, 5.61, 10.81], "O37": [1.83, 5.18, 2.91], "O38": [11.22, 5.19, 1.49], "O39": [2.5, 9.7, 6.76], "O40": [6.1, 10.58, 0.29], "O41": [1.16, 10.27, 10.08], "O42": [5.29, 10.25, 7.14], "O43": [4.22, 8.12, 5.36], "O44": [8.75, 5.35, 0.49], "O45": [7.67, 8.1, 7.01], "O46": [4.38, 8.61, 1.5], "O47": [9.92, 6.67, 5.7], "O48": [10.87, 4.3, 6.66], "O49": [5.99, 3.8, 5.2], "O50": [3.8, 0.49, 6.69], "O51": [7.43, 5.69, 9.32], "O52": [8.7, 10.52, 0.06], "O53": [3.7, 2.12, 8.82], "O54": [6.17, 1.89, 3.45], "O55": [4.26, 5.4, 8.76], "O57": [3.03, 7.72, 10.21], "O58": [4.21, 5.74, 0.55], "O59": [2.74, 0.41, 11.5], "O60": [1.76, 7.89, 3.47], "O62": [8.46, 2.36, 4.9], "O63": [9.33, 8.62, 9.3], "O64": [9.08, 0.86, 1.75], "O65": [7.0, 1.26, 0.44], "O66": [2.44, 7.03, 7.7], "O67": [8.0, 7.88, 0.08], "O68": [11.44, 9.6, 2.11], "Te69": [6.26, 5.15, 6.49], "Te70": [9.79, 6.44, 1.64], "Te71": [10.06, 1.07, 3.69], "Te72": [7.67, 9.25, 9.94], "Te73": [1.15, 8.34, 7.68], "Te74": [10.73, 8.53, 4.87], "Te75": [4.2, 7.24, 8.74], "Te76": [2.84, 1.1, 2.19], "Te77": [7.69, 11.56, 1.34], "Te78": [4.02, 10.1, 5.75], "Te79": [1.56, 0.29, 10.03], "Te80": [2.94, 7.0, 0.64], "Te81": [5.48, 7.6, 3.97], "Te82": [6.7, 6.15, 11.01], "Te83": [2.5, 2.07, 5.68], "Te84": [0.38, 3.83, 3.04], "Te85": [5.11, 3.43, 2.92], "Te87": [6.81, 1.72, 5.29], "Te88": [11.58, 6.37, 10.12], "Te89": [11.98, 0.44, 6.5], "Te90": [2.91, 3.71, 9.6], "Te91": [9.87, 4.81, 5.16], "Te92": [4.66, 0.41, 8.37], "Te93": [7.7, 10.06, 5.74], "Te94": [7.97, 3.68, 8.86], "Te95": [9.27, 7.37, 7.58], "Te96": [12.01, 10.16, 0.08], "Te97": [2.27, 6.38, 4.35], "Te98": [9.39, 12.14, 8.75], "Te99": [8.12, 2.89, 0.79], "Te100": [4.27, 10.17, 0.52], "Te101": [11.35, 2.76, 10.68], "Al102": [11.96, 3.61, 7.85]}}]}